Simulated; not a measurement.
{"formula": "CdZnTe2", "space_group": "I-42d", "property": "orbital make-up of the electronic states", "method": {"name": "r²SCAN+rVV10, with Löwdin's projections of the states", "program": "our DFT code", "known_error": "In our tests on 61 crystals, our DFT code and VASP agreed within 0.05 eV on a centre and 1 point on a share nine times in ten, but another choice of orbitals often changes a share by 10 to 60% of itself, and typically moves a centre by 0.1 eV, or by 0.3 for an early metal's d and 0.7 for a metal's p."}, "notes": ["Our DFT code projects the states on free atoms' orbitals, made orthogonal by Löwdin's method, and our own script averages over energy, so counts and shares are approximate.", "A shell's centre is the mean energy of the middle 80% of its filled states, over all its element's atoms, and its marks are the means around their 10% and 90% points. Its count includes its share of the bonds, so a formally empty shell has one too.", "In our tests against measurement (in arXiv:1505.05245 and arXiv:2007.11150), r²SCAN put the d states of Zn and Cd 1.6 to 3.2 eV too high.", "Energies are from the valence-band top, and states are counted down to −17 eV. A shell may have gaps between its marks, so its centre is a mean and needn't be a level. Weight in a distant band can pull a mark far out, and the centre too.", "The shares of the highest filled and the lowest empty state are means over any states that are degenerate with them. Those within 0.3 eV can differ, since a flatter band nearby can outweigh that state.", "These states are calculated without spin–orbit coupling, which would split Te 5p.", "The remaining notes are on the crystal's structure and ground state.", "Only estimates put some other structures of this formula higher, so one may still be lower. They rest partly on a stored DFT result in VASP's r²SCAN+rVV10, shifted by a fit to the scale of our DFT code's r²SCAN+rVV10, and partly on a structure that a learned potential relaxed, and DFT didn't.", "The gap in r²SCAN+rVV10 is typically 20 to 30% too narrow, by our tests.", "With spin–orbit coupling a gap in r²SCAN+rVV10 is usually too narrow, so it needn't be nearer the real one than the gap without."], "caution": "Some of these results are doubtful; see the notes after them.", "values": {"filled_shells": {"Cd 4d": {"electrons_per_atom": 10.0, "centre_eV": -8.4, "lower_mark_eV": -8.6, "upper_mark_eV": -8.2}, "Zn 3d": {"electrons_per_atom": 10.0, "centre_eV": -6.81, "lower_mark_eV": -6.9, "upper_mark_eV": -6.7}, "Te 5s": {"electrons_per_atom": 1.9, "centre_eV": -11.0, "lower_mark_eV": -11.5, "upper_mark_eV": -7.6}, "Te 5p": {"electrons_per_atom": 5.1, "centre_eV": -2.23, "lower_mark_eV": -4.8, "upper_mark_eV": -0.8}}, "shares_within_0.3_eV_of_the_valence_band_top_percent": {"Te 5p": 92, "Zn 3d": 2, "Cd 4d": 2, "the rest": 3}, "shares_within_0.3_eV_of_the_conduction_band_bottom_percent": {"Te 5s": 27, "Te 5p": 9, "the rest": 64}, "shares_of_the_highest_filled_state_percent": {"Te 5p": 93, "Zn 3d": 2, "Cd 4d": 2, "the rest": 2}, "shares_of_the_lowest_empty_state_percent": {"Te 5s": 31, "the rest": 69}}, "structure": {"cell": {"a": 6.321, "c": 12.481}, "sites": [["Cd", "4a", 0, 0, 0], ["Zn", "4b", 0, 0, 0.5], ["Te", "8d", 0.2745, 0.25, 0.125]], "relaxed_in": "r²SCAN+rVV10", "starting_structure": "a calculated one from the Materials Project"}, "ground_state": {"method": "r²SCAN+rVV10", "program": "our DFT code", "energy_above_hull_meV_per_atom": 4, "magnetic_order": "none"}, "notes_on_the_results": {"notes": ["At the conduction-band bottom the band is so light that few k-points lie near it, so the shares within 0.3 eV of it may be off by 10 points.", "The rest of the states lies in shells that aren't named, such as most elements' outer s, or in no orbital, as between the atoms. At the conduction-band bottom it is so large that the named shells are a poor description. Most metals' empty p shells aren't projected on, so their neighbours' counts and shares take in part of that weight."]}, "run_times": {"this_property": ["Our DFT code, r²SCAN+rVV10 single point with density of states (8 atoms, 5×5×5 k-mesh, 10×10×10 k-mesh for the density of states): 19 s on 16 vCPUs (AMD EPYC)."]}}